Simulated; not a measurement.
{"material": "amorphous Si₈₈C₇H₅ at 2.243 g/cm³", "nominal_atomic_percent": {"C": 7.0, "H": 5.0, "Si": 88.0}, "how_its_cells_were_made": "Learned potentials (NEPs) cooled 6 melts of about 105 atoms (starting temperature 2200 to 2500 K) at 4.9 to 330 K/ps, at the stated density. Of several coolings of each, the amorphous one of lowest energy was annealed by the learned potential PET-MAD. The amorphous ones were 5 from NEP89 and 1 from the NEP fitted to PBEsol. VASP, in r²SCAN+rVV10 without spin, then relaxed each glass's atoms at 0 K. Springs hindered gas molecules from forming while it was hot. The density is an input. So fast a quench leaves far more dangling bonds than a real film has, and the composition may really crystallise or unmix.", "cell": "Number 6 of 6. One cell's values scatter about the glass's.", "atoms_in_the_cell": {"C": 7, "H": 6, "Si": 93}, "structure": {"method": "A learned potential's quench, last relaxed in r²SCAN+rVV10 by our DFT code.", "cubic_cell_side_angstrom": 12.6, "positions_angstrom": {"C": [[3.87, 6.87, 6.37], [4.21, 7.68, 8.89], [7.74, 10.63, 0.44], [6.53, 6.42, 8.39], [7.22, 12.06, 0.57], [1.6, 8.62, 7.85], [6.86, 8.28, 10.87]], "H": [[6.16, 12.11, 0.28], [3.71, 10.29, 8.21], [4.55, 11.78, 9.66], [1.13, 4.74, 10.76], [7.2, 11.23, 9.29], [0.96, 2.26, 7.69]], "Si": [[10.91, 8.92, 6.57], [10.72, 4.46, 11.51], [2.06, 0.14, 1.42], [10.92, 11.39, 3.9], [6.16, 4.55, 8.32], [10.86, 0.79, 10.7], [2.41, 3.75, 1.18], [5.35, 11.77, 3.23], [3.21, 6.15, 8.22], [8.96, 1.71, 4.05], [6.49, 9.37, 12.28], [0.28, 2.85, 4.14], [7.32, 11.15, 2.23], [0.5, 1.68, 10.69], [11.75, 6.77, 6.89], [0.93, 6.96, 8.51], [0.14, 9.83, 7.76], [3.54, 4.0, 5.06], [3.18, 5.98, 0.53], [6.89, 8.02, 4.19], [4.26, 0.18, 6.63], [11.74, 5.99, 1.95], [9.81, 5.46, 6.96], [5.72, 3.87, 6.09], [1.03, 9.02, 1.56], [5.81, 1.6, 5.63], [1.3, 4.39, 5.65], [10.85, 3.23, 0.94], [2.98, 9.97, 4.91], [7.22, 4.73, 2.14], [6.62, 4.47, 12.45], [7.81, 0.45, 5.71], [9.56, 10.3, 0.15], [1.81, 1.11, 3.61], [1.86, 7.8, 12.31], [3.49, 2.7, 3.12], [4.16, 4.3, 9.6], [10.2, 11.04, 10.57], [2.86, 9.6, 11.18], [7.71, 3.21, 9.58], [12.05, 9.73, 10.0], [2.37, 8.09, 6.19], [6.2, 8.07, 1.92], [0.06, 3.91, 10.1], [0.62, 12.04, 7.17], [11.24, 12.6, 6.03], [3.04, 9.29, 2.67], [10.94, 11.75, 1.47], [6.64, 5.43, 4.43], [7.85, 1.18, 0.39], [3.84, 11.19, 1.59], [8.41, 7.33, 10.63], [2.33, 1.86, 12.29], [5.5, 1.51, 3.32], [10.18, 1.11, 0.32], [8.36, 6.89, 8.27], [1.07, 11.04, 11.0], [8.72, 11.98, 3.84], [8.59, 10.87, 8.85], [5.32, 7.54, 7.38], [0.76, 6.66, 5.18], [9.73, 4.78, 2.44], [3.08, 9.13, 8.92], [8.36, 7.03, 1.64], [3.86, 0.33, 9.01], [11.44, 6.52, 12.28], [0.16, 7.56, 10.69], [5.64, 7.23, 10.01], [1.52, 0.11, 9.3], [10.65, 3.28, 7.27], [12.52, 7.74, 3.23], [0.32, 3.63, 7.73], [5.09, 10.87, 5.47], [9.28, 0.02, 7.44], [6.57, 9.18, 6.2], [8.46, 4.95, 11.02], [10.93, 9.1, 4.25], [10.91, 2.17, 5.2], [0.46, 11.21, 0.69], [9.59, 1.88, 8.88], [6.45, 2.35, 11.42], [9.07, 5.62, 4.69], [4.16, 2.08, 10.59], [8.66, 9.06, 7.37], [0.21, 3.9, 2.05], [9.65, 7.94, 12.48], [4.09, 7.18, 2.43], [7.48, 2.38, 2.42], [4.83, 5.6, 11.46], [9.12, 7.76, 3.74], [4.27, 6.13, 4.64], [4.65, 10.72, 12.05], [2.25, 12.22, 5.45]]}}, "density": {"method": "It's an input.", "g_per_cm3": 2.24}, "pressure": {"method": "The static pressure at that density, in r²SCAN+rVV10 by our DFT code.", "known_error": "It was within 1.5 GPa of VASP's in 19 films. It depends on the quench, and isn't a prediction of a deposited film's stress.", "gpa": -1.0}, "thermal_conductivity": {"method": "Calculated by the harmonic theory of Allen and Feldman, in r²SCAN+rVV10 without spin, by our plane-wave PAW DFT code. That relaxed the cell's atoms again at its volume, to 0.003 eV/Å, and found its force constants by perturbation theory, at 500 eV and the k-point (¼, ¼, ¼). They were interpolated to 4×4×4 wavevectors. The long-ranged forces of the Born charges are left out in this cell, where the filled and empty levels at that k-point, which may be a defect's, lie within 0.5 eV, and the levels there are smeared by 0.05 eV. A mode's diffusivity sums its couplings to the others by the heat flux, and we gave that sum's delta function a Gaussian's standard deviation of 1.1 meV, which is four spacings of the lower half of the modes. The modes have Bose–Einstein statistics, and the structure is frozen at every temperature. Anharmonicity, the long free paths of sound waves, any electrons' heat and a film's interfaces are left out.", "known_error": "It failed its check, and can read far too low. For 17 films of silicon nitride, silicon and carbon at room temperature, it gave a median 0.7 of the measured value, and 0.4 to 1.0 for eight in ten. It told them apart no better than one constant does. Hydrogenated silicon came out at a third of the measured value, and a bulk diamond-like carbon at under a tenth. Three carbon films read 0.8 to 1.5 at room temperature, and 0.4 to 0.9 at 100 K.", "cautions": ["Some of these results are doubtful; see the notes after them."], "at_300_k_w_per_m_k": 0.725, "along_x_y_and_z_at_300_k_w_per_m_k": [0.692, 0.657, 0.825], "by_temperature_w_per_m_k": {"100 K": 0.427, "150 K": 0.567, "200 K": 0.647, "250 K": 0.695, "300 K": 0.725, "400 K": 0.757, "500 K": 0.774, "600 K": 0.783}, "notes_on_the_results": {"cautions": ["In this cell, halving or doubling the Gaussian changes the value at 300 K by 11%.", "In this cell, halving or doubling the Gaussian changes the value at 100 K by 18%."]}}, "run_times": ["r²SCAN+rVV10 relaxation, perturbation theory and Allen–Feldman sums in our DFT code (106 atoms): 1,577 s on 16 vCPUs (AMD EPYC)."]}